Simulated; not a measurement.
{"formula": "Fe5RhPd4", "space_group": "P4/mmm", "property": "magnetocrystalline anisotropy and orbital moments", "method": {"name": "r²SCAN with spin–orbit coupling, in the projected form, by second variation, summed by tetrahedra", "program": "dft", "known_error": "On 20 ferromagnetic metals in our tests, given their measured structures and orders, it had the measured easy direction for 16 and the anisotropy constant within a factor of two for 10, but another order can reverse its sign. r²SCAN has no unique form for spins that can tilt. On 60 random magnets with small cells, in the DFT code but with smearing, older PAW data and coarser k-meshes, the spin–orbit part in its multicollinear form, which we trust less, differed from the projected form's by a median of 21%, and had the other sign for 6. In the projected form, second variation came within 10% of self-consistent runs for 56 of the 58 of those that had both."}, "notes": ["The anisotropy field is 2K/M, the magnetic hardness is √(K/μ₀M²), and the bound on the energy product is for a coercivity as large as that field.", "The anisotropy is for 0 K, and includes the dipolar energy. We haven't tested the orbital moments against measurements.", "An element's sites are numbered as they come in the structure.", "The remaining notes are on the crystal's structure and ground state.", "r²SCAN puts the magnetic metals Cr, Fe and Co too low in energy beside many of their compounds, so one that has been made can seem unstable, most of all where that element is among its competing phases.", "r²SCAN can give a metal moments that are too large, or that the real one lacks, and can choose the wrong order."], "caution": "The crystal's structure or ground state is in some doubt; see the notes after the results.", "structure": {"cell": {"a": 2.743, "c": 18.192}, "sites": [["Fe", "1a", 0, 0, 0], ["Fe", "2g", 0, 0, 0.2027], ["Fe", "2g", 0, 0, 0.4054], ["Rh", "1d", 0.5, 0.5, 0.5], ["Pd", "2h", 0.5, 0.5, 0.1013], ["Pd", "2h", 0.5, 0.5, 0.3046]], "relaxed_in": "r²SCAN", "starting_structure": "a calculated one from the Alexandria database"}, "values": {"anisotropy_constant_MJ_per_m3": 0.79, "anisotropy_energy_meV_per_magnetic_atom": 0.13, "easy_axis": "c", "direction_is_clear_of_the_k_point_error": true, "anisotropy_field_T": 1.3, "magnetic_hardness_parameter": 0.64, "bound_on_the_energy_product_kJ_per_m3": 483, "spin_magnetisation_T": 1.56, "orbital_moments_μB": {"spins along c": {"Fe1": 0.067, "Fe2": 0.065, "Fe3": 0.067, "Rh": 0.061, "Pd1": 0.033, "Pd2": 0.035}, "spins along a": {"Fe1": 0.058, "Fe2": 0.057, "Fe3": 0.064, "Rh": 0.054, "Pd1": 0.035, "Pd2": 0.034}}}, "ground_state": {"method": "r²SCAN", "program": "dft", "energy_above_hull_meV_per_atom": 46, "magnetic_order": "ferromagnetic"}, "notes_on_the_results": {"notes": ["Spin–orbit coupling is added to the collinear state by second variation. In r²SCAN the spin moments within atomic spheres are Fe1 3.30, Fe2 3.31, Fe3 3.33, Rh 0.86, Pd1 0.38, Pd2 0.39 μB. The magnetic atoms are taken to be those of Fe1, Fe2 and Fe3.", "The easy axis is c. Spins at right angles to it, along a, cost 0.135 meV per magnetic atom more, so K = 0.79 MJ/m³, to within about 0.07 from the k-points and how they are summed.", "In meV per magnetic atom, the energy along a less that along c is made of +0.181 from spin–orbit coupling in second variation with smearing, −0.006 from removing the smearing and −0.040 from the dipolar fields between the atoms (without a sample's shape). Half the change in each element's spin–orbit energy is Fe +0.006, Rh +0.128, Pd +0.041. That splits what two elements cause together equally between them, and would add up to the first part if second order were exact.", "Orbital moments are means over a site's atoms, projected on orthogonalised (Löwdin) atomic orbitals, in second variation, and positive where parallel to the atom's spin.", "The dipolar part is summed over the spin density of the run without spin–orbit coupling. It leaves out each atom's field on itself, taking an atom to be all the points that lie nearest to it. With touching spheres as the atoms, it would be −0.039 meV per magnetic atom, in place of −0.040.", "In its projected form, r²SCAN sees the spin density only along the direction that is being tested, so a tilt of the spins away from that direction has no exchange field.", "The finest k-mesh has 2,592 points. The directions' energies are summed on it by tetrahedra, which have no smearing but converge more slowly with the k-mesh. The density, the spin and orbital moments and the elements' shares have a Gaussian smearing of 0.1 eV. The PAW data and the cutoff, of 561 eV, are the defaults of the DFT code.", "The remaining notes are on the crystal's structure and ground state.", "The ground state leaves out spin–orbit coupling, which is strong on Rh, and can change or remove the moments, and with them the order and any gap."]}, "run_times": {"this_property": ["r²SCAN single point (10 atoms, 324 k-points, spin-polarised): 27 s on 4 vCPUs (Intel Xeon).", "NumPy and SciPy, dipolar sum over the spin density: 6 s on 4 vCPUs (Intel Xeon).", "r²SCAN single point with force-theorem magnetic anisotropy, continued from the converged state, 2 runs (10 atoms, 324 k-points, spin-polarised): 81 s and 4.3 min (2,592-point k-mesh for the non-self-consistent bands) on 4 vCPUs (Intel Xeon).", "Together these used 25 vCPU-minutes."]}}